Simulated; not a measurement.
{"formula": "SrAl3(BO3)4", "space_group": "R32", "property": "electronic permittivity and Born charges", "method": {"name": "HSE06 perturbation theory, with the ions held, on the structure from r²SCAN, in its magnetic order", "program": "dft", "known_error": "In our tests of HSE06 on 15 magnetic insulators, beside four in which it gave no value or didn't finish, the electronic permittivity was typically 6% from the measured one, and no crystal's mean error was much over 10%, except in two compounds of Eu, whose values were 20 and 51% too high."}, "notes": ["The indices and the reflectance, at normal incidence, hold well below the gap and above the vibrations, and the polarisability is by Clausius and Mossotti's relation. A single permittivity is a mean over directions, and the single index and the reflectance follow from the mean electronic permittivity. The principal indices are listed lowest first, and the birefringence is their spread.", "Tensors have x along a and y in the plane of a and b, and a Born tensor is that of the atom at its site's listed position, with a row for each direction of the field. An element's sites are numbered in the structure's order.", "The structure's stability wasn't tested in HSE06.", "The remaining notes are on the crystal's structure and ground state.", "By the formula's charges, its anions' p bands have holes, which r²SCAN tends to spread too far. A real crystal would probably trap those, on single anions or between two, and so have a wider gap.", "r²SCAN can choose the wrong magnetic order, or give one to a crystal that really has none."], "caution": "Some of these results are doubtful; see the notes after them.", "structure": {"cell": {"a": 9.328, "c": 7.45}, "sites": [["Sr", "3a", 0, 0, 0], ["Al", "9d", 0.5585, 0, 0], ["B", "3b", 0, 0, 0.5], ["B", "9e", 0.4394, 0, 0.5], ["O", "9e", 0.589, 0, 0.5], ["O", "9e", 0.8519, 0, 0.5], ["O", "18f", 0.0361, 0.2256, 0.1982]], "relaxed_in": "r²SCAN", "starting_structure": "a calculated one from the Alexandria database"}, "values": {"electronic_permittivity": 25.2, "refractive_index": 5.02, "principal_refractive_indices": [1.824, 6.016, 6.016], "birefringence": 4.192, "reflectance_below_the_gap": 0.446, "electronic_polarisability_Å3_per_formula_unit": 39.8, "electronic_permittivity_tensor": [[36.2, 0, 0], [0, 36.2, 0], [0, 0, 3.33]], "born_charges_e": [{"site": "Sr", "mean": 6.0, "tensor": [[7.89, 0, 0], [0, 7.89, 0], [0, 0, 2.23]]}, {"site": "Al", "mean": 1.91, "tensor": [[-0.28, 0, 0], [0, 2.71, -9.76], [0, 0.15, 3.3]]}, {"site": "B1", "mean": -3.98, "tensor": [[-6.55, 0, 0], [0, -6.55, 0], [0, 0, 1.16]]}, {"site": "B2", "mean": 4.76, "tensor": [[14.72, 0, 0], [0, -1.52, 3.61], [0, -0.1, 1.09]]}, {"site": "O1", "mean": -4.3, "tensor": [[-12.95, 0, 0], [0, 1.4, 0.16], [0, -0.05, -1.36]]}, {"site": "O2", "mean": 1.68, "tensor": [[2.53, 0, 0], [0, 3.94, 2.79], [0, -0.16, -1.42]]}, {"site": "O3", "mean": -2.36, "tensor": [[1.09, -2.39, -1.88], [5.41, -6.81, 3.0], [-0.2, -0.22, -1.37]]}]}, "ground_state": {"method": "r²SCAN", "program": "dft", "energy_above_hull_meV_per_atom": 64, "magnetic_order": "ferromagnetic", "kind_of_order_is_decided_in_this_method": false}, "notes_on_the_results": {"notes": ["Where the gap without exact exchange is narrow or closed, as it is here, HSE06's electronic permittivity can be far off.", "In HSE06, a Born tensor on Al differs from its transpose by over 8 e, as in very few of our runs. So the electrons may be near an instability, and these values far off.", "The remaining notes are on the crystal's structure and ground state.", "The magnetic order is undecided, since a rougher run with opposed spins, which are slight within the atomic spheres, ended near or below parallel spins and wasn't followed up."]}, "run_times": {"this_property": ["HSE06 single point (20 atoms, 54 k-points, spin-polarised): 59 s on 16 vCPUs (Intel Xeon).", "HSE06 DFPT permittivity and Born charges with their ground state (20 atoms, 54 k-points, 288-point k-mesh for the field's response in a reduced basis, 768-point k-mesh for the sum of the electric susceptibility, 3×3×3 k-mesh for the exact exchange in that response, spin-polarised): 74 min on 32 vCPUs (Intel Xeon).", "Together these used 40 vCPU-hours."]}}